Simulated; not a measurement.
{"formula": "CsCr2Cl6", "space_group": "P-31m", "property": "relaxed structure and formation energy", "method": {"name": "r²SCAN+U+rVV10 (U = 1 eV on Cr)", "program": "dft", "known_error": "On oxides and halides with a U in our tests, it missed measured formation enthalpies by 0.03 eV per atom and volumes by 2% on average. Its competing phases and elements may have used any of our builds. Put on one zero, their energies agreed within 0.13 meV per atom in nine of ten, but about one magnetic run in fifty ended in another state."}, "notes": ["A learned potential took the relaxation's first steps, and DFT finished it. No distortion of lower symmetry was looked for, except any that an order of spins or orbitals brings, so the crystal may be unstable against one.", "The hull is built from a list of measured and predicted phases of these elements, in the same method. Most of those were relaxed by a learned potential and then loosely by DFT, which in a few left the potential's cell as it was.", "The energies of the metals with a U, and of O₂, F₂ and Cl₂, each have a shift that is fitted to measured formation enthalpies.", "The formation energy is relative to bcc Cs, Cr's fitted energy and Cl₂'s fitted energy.", "Our list of phases has no other structure of this formula, so none was compared.", "In our tests on five chlorides and bromides, the gap in r²SCAN with a U was up to 1.5 eV too narrow.", "r²SCAN+U+rVV10 can choose the wrong magnetic order, or give one to a crystal that really has none."], "caution": "Some of these results are doubtful; see the notes after them.", "structure": {"cell": {"a": 6.302, "c": 7.761}, "sites": [["Cs", "1a", 0, 0, 0], ["Cr", "2d", "1/3", "2/3", 0.5], ["Cl", "6k", 0.368, 0, 0.3235]], "relaxed_in": "r²SCAN+U+rVV10 (U = 1 eV on Cr)", "before_relaxation": {"source": "a calculated one from the Alexandria database", "space_group": "P-31m", "cell": {"a": 6.408, "c": 7.82}, "sites": [["Cs", "1a", 0, 0, 0], ["Cr", "2d", "1/3", "2/3", 0.5], ["Cl", "6k", 0.3744, 0, 0.3255]]}}, "values": {"formation_energy_eV_per_atom": -1.577, "energy_above_hull_meV_per_atom": 62, "band_gap_eV": 0.16, "gap_is_direct": true, "least_direct_gap_eV": 0.16, "density_g_per_cm3": 2.8, "volume_Å3_per_atom": 29.66, "magnetic_order": "ferromagnetic", "kind_of_order_is_decided_in_this_method": false, "net_moment_μB_per_formula_unit": 7.0, "dimensions_of_bonding": 3, "is_polar": false, "nearest_neighbours_Å": {"Cr–Cl": 2.42, "Cs–Cl": 3.42}, "neighbours": {"Cs": "6 Cl at 3.42 Å", "Cr": "6 Cl at 2.42 Å [CrCl₆ octahedron, angles 83 to 95°]", "Cl": "2 Cr at 2.42 Å (97° apart) and 1 Cs at 3.42 Å"}, "shortest_distances_of_other_pairs_Å": {"Cr–Cr": 3.64}, "lowest_mixture_of_other_formulas": [{"formula": "Cs3Cr2Cl9", "space_group": "P6_3/mmc", "share_of_atoms": 0.518, "formation_energy_eV_per_atom": -1.889, "structure_is_from": "the Materials Project"}, {"formula": "CrCl2", "space_group": "Pnnm", "share_of_atoms": 0.333, "formation_energy_eV_per_atom": -1.346, "structure_is_from": "the Materials Project"}, {"formula": "CrCl3", "space_group": "R-3", "share_of_atoms": 0.148, "formation_energy_eV_per_atom": -1.428, "structure_is_from": "the Materials Project"}], "energy_above_that_mixture_meV_per_atom": 62}, "notes_on_the_results": {"notes": ["Through its 6 Cl, Cr shares edges with 3 Cr. That count leaves out Cs.", "The relaxed crystal is itself among the listed phases, one from Alexandria.", "The magnetic order is undecided, since the lowest states are too close to rank with confidence.", "In its magnetic order, a distortion strains the crystal by up to 1.4% and shifts atoms by up to 0.08 Å, which is averaged out in the structure that is given. Before that averaging, Cr has 6 Cl (2 at 2.37, 2 at 2.45 and 2 at 2.46 Å).", "Occupations of the d shells' natural orbitals, out of 1 for each spin, with U = 1 eV on Cr: Cr, majority 0.99 × 3, 0.69, 0.31 and minority 0.20, 0.16, 0.06 × 2, 0.05.", "The electrons with a U may settle in several states, and this is the lowest that a search found in this cell.", "The band gap is direct, at L. Both edges of the gap belong to the majority spin. The conduction bands are as low at a point near k = (0.42, −0.18, 0.48), to within 0.01 eV. Here k is in the reciprocal axes of the conventional cell."]}, "run_times": {"relaxation_and_ground_state": ["The learned potential PET-OMat, first guess at the structure, which DFT may not use (9 atoms): 10 s on 4 vCPUs (AMD EPYC).", "r²SCAN+U+rVV10 single point (9 atoms, 48 k-points, spin-polarised): 16 s on 4 vCPUs (AMD EPYC).", "r²SCAN+U+rVV10 search for the lowest filling of the orbitals, 3 runs (9 atoms, 12 k-points, spin-polarised, light settings): 9 to 98 s each on 4 vCPUs (AMD EPYC), summing to 2.4 min.", "r²SCAN+U+rVV10 single point, 13 runs (9 atoms, spin-polarised): from 5 s (3×3×3 k-mesh, light settings) to 26 s (48 k-points) on 4 vCPUs (AMD EPYC), summing to 2.5 min.", "r²SCAN+U+rVV10 single point, 13 runs (spin-polarised): from 6 s (18 atoms, 24 k-points, light settings) to 19 s (36 atoms, 12 k-points, light settings) on 16 vCPUs, summing to 2.2 min.", "r²SCAN+U+rVV10 relaxation, 5 runs (spin-polarised): from 14 s (9 atoms, 81 k-points, 5 steps) to 31 s (9 atoms, 144 k-points, 7 steps) on 16 vCPUs (AMD EPYC), summing to 1.8 min.", "r²SCAN+U+rVV10 single point with band energies, 3 runs (9 atoms, 144 k-points, spin-polarised): from 14 s (bands at 59 k-points) to 16 s (bands at 30 k-points) on 16 vCPUs (AMD EPYC), summing to 46 s.", "Together these used 98 vCPU-minutes."]}}